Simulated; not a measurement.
{"formula": "MgHgS2", "space_group": "P3m1", "property": "point defect", "of": {"defect": "Li on Hg's site"}, "method": {"name": "r²SCAN supercell at one k-point, searched from several starting structures in PBEsol, corrected for its size, and set against HSE06's band edges", "program": "VASP 6.6.1, with our DFT code for the band edges and the permittivity, and pydefect 0.10.1 for the correction", "known_error": "Twenty-four acceptors' levels were 0.26 eV from measured ones on average, and mostly too deep; formation energies were 0.5 eV off for Schottky and Frenkel pairs, nearly all in halides, and a like calculation of neutral oxygen vacancies was 0.8 eV off."}, "notes": ["Charges from +1 to −1 were calculated, in a supercell of 48 atoms whose images lie 10.6 Å apart. There, at one mean-value k-point, away from Γ, VASP relaxed ten defect structures with PBEsol, and then, with r²SCAN, the best at each charge that the defect held. A relaxation stops, often at its first step in the second functional, once it is predicted to gain under 4 meV more in the first or 8 meV in the second, and that gain is counted. One that runs out of steps may have up to 50 meV left. The size correction (after Kumagai and Oba) uses a static permittivity of 10.0 to 12.1 by axis.", "This Li has no valence electron left to give once the defect's charge is −1, so at +1 the further holes are on the host's atoms. Only the nearest neighbours are listed, so longer bonds may be left out."], "caution": "Some of these results are doubtful; see the notes after them.", "structure": {"cell": {"a": 4.108, "c": 6.66}, "sites": [["Mg", "1a", 0, 0, 0], ["Hg", "1b", "1/3", "2/3", 0.4892], ["S", "1a", 0, 0, 0.6309], ["S", "1b", "1/3", "2/3", 0.105]], "relaxed_in": "r²SCAN", "starting_structure": "a calculated one from the Open Quantum Materials Database"}, "values": {"host_band_gap_eV": 1.73, "stable_charges": [1, -1], "transition_levels": [{"charges": "+1/-1", "above_valence_band_eV": 0.41, "below_conduction_band_eV": 1.31}], "formation_energy_with_fermi_level_at_valence_band_top_eV": {"+1": 0.27, "-1": 1.1}, "formation_energy_with_fermi_level_in_mid_gap_eV": 0.24, "growth_for_these_energies": {"favours_the_defect": "most", "chemical_potentials_from_elements_at_0_K_eV": {"Li": -2.27, "Hg": -0.48}, "in_equilibrium_with": ["the phases into which the crystal would decompose, in its place", "elemental S", "solid HgS from the Materials Project", "solid Li₂S from the Materials Project"]}}, "ground_state": {"method": "r²SCAN", "program": "our DFT code", "energy_above_hull_meV_per_atom": 40, "magnetic_order": "none"}, "notes_on_the_results": {"notes": ["Aligned by the mean electrostatic potential, HSE06's valence-band top lies 0.37 eV below r²SCAN's, and its conduction-band bottom 0.20 eV above r²SCAN's, whose gap is 1.16 eV with the supercell's settings. These values leave out spin–orbit coupling, which narrows the ground state's gap by 0.03 eV. Unless it is said below, a deep level stays put while those edges move, so its depth changes by that edge's shift.", "The level (+1/−1) takes more than one electron at once (negative U), and there the charge 0 lies 0.32 eV higher by a hydrogen-like estimate.", "At a charge of −1, it has 4 S at 2.44 Å, where Hg had 4 S at 2.55 Å. At a charge of +1, it has 4 S at 2.33 to 2.43 Å, where Hg had 4 S at 2.55 Å, and lies 0.4 Å off the site, and 2 S atoms have moved 1.0 Å off their sites, and two S have formed a bond of 2.11 Å.", "These energies put the crystal 40 meV per atom above its competing phases of other formulas, so it is taken as level with them, which narrows the chemical potentials' range or fixes them.", "With the Fermi level less than 0.63 eV below the conduction-band bottom its energy is below zero, so it would form until it had pushed the Fermi level back.", "The remaining notes are on the crystal's structure and ground state.", "Another structure of this formula, one from Alexandria in space group Pna2_1, lies 5 meV per atom below the crystal.", "Without spin–orbit coupling, a narrow gap in r²SCAN of a compound of Sb, Te, Hg or Tl can be too wide as well as too narrow."]}, "run_times": {"this_property": ["Our DFT code, r²SCAN single point (4 atoms, 144 k-points): 5 s on 4 vCPUs (Intel Xeon).", "Our DFT code, HSE06 single point (4 atoms, 196 k-points): 22 s on 16 vCPUs (Intel Xeon).", "Our DFT code, r²SCAN single point with band energies (4 atoms, 240 k-points, bands at 4 k-points): 5 s on 4 vCPUs (Intel Xeon).", "Our DFT code, r²SCAN DFPT Γ-point phonons, permittivity and Born charges with their ground state (4 atoms, 288 k-points, 1,125-point k-mesh for the density and further k-points of its own for the field's response): 25 s on 16 vCPUs (AMD EPYC).", "pydefect, finite-size charge corrections, 12 runs: 2 s each on 4 vCPUs, summing to 24 s.", "Its runs, timed or not, include those on the perfect crystal, and any on an element, but not those behind its hull of competing phases."]}}